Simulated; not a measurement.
{"formula": "CaS2O3·6H2O", "space_group": "P-1", "property": "refractive index and optical absorption", "method": {"name": "r²SCAN+rVV10 by independent particles, moved to HSE06's gap, without excitons, local fields, phonons or spin–orbit coupling", "program": "dft", "known_error": "In our tests on 54 crystals with direct gaps over 1.2 eV, it missed the refractive index measured below the gap by 3% on average, while Abbe numbers were about a quarter too high, and absorption near the edge was often only half the measured."}, "notes": ["Local fields would lower the index and the absorption most for light polarised perpendicular to its chains.", "The remaining notes are on the crystal's structure and ground state.", "The gap in r²SCAN+rVV10 is typically 20 to 30% too narrow, by our tests."], "structure": {"cell": {"a": 5.708, "b": 7.355, "c": 11.074, "alpha": 72.07, "beta": 80.68, "gamma": 87.53}, "sites": [["Ca", "2i", 0.0895, 0.3903, 0.2635], ["H", "2i", -0.0102, 0.7783, 0.0988], ["H", "2i", 0.0329, 0.0395, 0.6163], ["H", "2i", 0.0722, 0.3355, 0.5464], ["H", "2i", 0.1317, 0.9689, 0.7459], ["H", "2i", 0.1707, 0.7297, 0.4744], ["H", "2i", 0.1922, 0.6594, 0.931], ["H", "2i", 0.2623, 0.7804, 0.1029], ["H", "2i", 0.3035, 0.3869, -0.0071], ["H", "2i", 0.3587, 0.6645, 0.8034], ["H", "2i", 0.3576, 0.189, 0.0893], ["H", "2i", 0.4462, 0.0633, 0.3535], ["H", "2i", 0.4619, 0.2226, 0.416], ["S", "2i", 0.3789, 0.1004, 0.8537], ["S", "2i", 0.4454, 0.3014, 0.6803], ["O", "2i", -0.0007, 0.7335, 0.5014], ["O", "2i", 0.0336, 0.9304, 0.6938], ["O", "2i", 0.137, 0.7068, 0.0886], ["O", "2i", 0.222, 0.5968, 0.8637], ["O", "2i", 0.2269, 0.4128, 0.6554], ["O", "2i", 0.3061, 0.3181, 0.0835], ["O", "2i", 0.3579, 0.576, 0.321], ["O", "2i", 0.4352, 0.2013, 0.3367], ["O", "2i", 0.4859, 0.7981, 0.4182]], "relaxed_in": "r²SCAN+rVV10", "starting_structure": "a measured one from the Crystallography Open Database"}, "values": {"refractive_index_at_long_wavelengths": 1.63, "electronic_permittivity": 2.64, "refractive_index_at_589_nm": 1.64, "refractive_index_at_589_nm_by_polarisation": {"at 41° from b": 1.61, "at 31° from a": 1.63, "at 40° from c": 1.69}, "birefringence_at_long_wavelengths": 0.075, "birefringence_at_589_nm": 0.083, "abbe_number": 50, "onset_of_direct_absorption_at_1_per_μm_eV": 5.87, "onset_above_band_gap_eV": 0.11, "onset_of_direct_absorption_at_10_per_μm_eV": 6.1, "direct_absorption_at_589_nm_per_μm": 0, "efficiency_of_an_ideal_solar_cell_0.5_μm_thick_by_direct_absorption_percent": 0.0}, "measured": ["Measured: refractive index 1.56 (triclinic, at 589 nm)."], "ground_state": {"method": "r²SCAN+rVV10", "program": "dft", "energy_above_hull_meV_per_atom": 12, "magnetic_order": "none"}, "notes_on_the_results": {"notes": ["Every transition is moved up by 0.95 eV, which makes the least direct gap 5.79 eV, as in HSE06. The band gap in HSE06 is 5.76 eV, and without phonons nothing is absorbed between the two.", "The transition across r²SCAN+rVV10's least direct gap, at Γ, is weak: its Kane energy 2|p|²/m is 0.56 eV, as a mean over polarisations. That is summed over the 2 transitions within about 0.03 eV of the lowest. The first transition at that point whose mean Kane energy is 1 eV or more lies 1.48 eV higher.", "Some polarisation reaches 1 per μm at 5.81 eV, and at 6.22 eV all of them do, a spread of 0.41 eV. The first polarisation lies at 38° from a and the last at 30° from b, 57° apart.", "Up to 13 eV, the mean ε₂, smoothed, has 6 peaks, of which the lowest in energy and the most prominent are 0.70 at 6.5 eV, 3.0 at 7.7 eV, 2.5 at 9.3 eV and 2.3 at 11.3 eV.", "The onsets share the error of HSE06's gap. In our tests on crystals other than halides to which it gave 4 to 6 eV, HSE06 missed 14 measured band gaps by 0.4 eV on average, nearly always too narrow, and 28 edges of absorption by as much, either way.", "The remaining notes are on the crystal's structure and ground state.", "Its volume ends 5% smaller than in the measured structure from which it began. The calculation leaves out thermal and zero-point expansion."]}, "run_times": {"this_property": ["HSE06 single point with band energies (48 atoms, 18 k-points, bands at 7 k-points): 43 s on 16 vCPUs (AMD EPYC).", "r²SCAN+rVV10 single point with independent-particle optics, 2 runs (48 atoms, 54 k-points): 27 s (1 k-point for the optics, 86 empty bands) and 6.1 min (120 empty bands) on 16 vCPUs (AMD EPYC).", "Together these used 1.9 vCPU-hours."]}}